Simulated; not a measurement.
{"formula": "C2H6N2O", "space_group": "P2_12_12_1", "property": "orbital make-up of the electronic states", "method": {"name": "r²SCAN+rVV10, with Löwdin's projections of the states", "program": "our DFT code", "known_error": "In our tests on 61 crystals, our DFT code and VASP agreed within 0.05 eV on a centre and 1 point on a share nine times in ten, but another choice of orbitals often changes a share by 10 to 60% of itself, and typically moves a centre by 0.1 eV, or by 0.3 for an early metal's d and 0.7 for a metal's p."}, "notes": ["Our DFT code projects the states on free atoms' orbitals, made orthogonal by Löwdin's method, and our own script averages over energy, so counts and shares are approximate.", "A shell's centre is the mean energy of the middle 80% of its filled states, over all its element's atoms, and its marks are the means around their 10% and 90% points. Its count includes its share of the bonds, so a formally empty shell has one too.", "What a shell has below the lowest energy that is counted, as in the 2s bands of N, O and F, is left out, so its count can be short.", "Energies are from the valence-band top, and states are counted down to −12 eV. A shell may have gaps between its marks, so its centre is a mean and needn't be a level. Weight in a distant band can pull a mark far out, and the centre too.", "The shares of the highest filled and the lowest empty state are means over any states that are degenerate with them. Those within 0.3 eV can differ, since a flatter band nearby can outweigh that state.", "The rest of the states lies in shells that aren't named, such as most elements' outer s, or in no orbital, as between the atoms.", "The remaining notes are on the crystal's structure and ground state.", "In a crystal of molecules, the gap in r²SCAN+rVV10 was typically 35 to 45% narrower than by G₀W₀ in our tests."], "structure": {"cell": {"a": 4.953, "b": 7.721, "c": 9.24}, "sites": [["C", "4a", 0.0177, 0.0158, 0.3937], ["C", "4a", 0.2066, 0.6024, 0.0268], ["H", "4a", 0.0489, 0.663, 0.2849], ["H", "4a", 0.0492, 0.2592, 0.9276], ["H", "4a", 0.1003, 0.4438, 0.5688], ["H", "4a", 0.1972, 0.742, 0.0434], ["H", "4a", 0.1965, 0.5752, 0.9113], ["H", "4a", 0.2171, 0.0175, 0.1988], ["O", "4a", 0.1654, 0.1874, 0.8621], ["N", "4a", 0.0762, 0.0749, 0.2611], ["N", "4a", 0.1414, 0.8885, 0.458]], "relaxed_in": "r²SCAN+rVV10", "starting_structure": "a measured one from the Crystallography Open Database"}, "values": {"filled_shells": {"C 2p": {"electrons_per_atom": 2.6, "centre_eV": -5.25, "lower_mark_eV": -8.2, "upper_mark_eV": -3.2}, "H 1s": {"electrons_per_atom": 0.5, "centre_eV": -6.19, "lower_mark_eV": -9.3, "upper_mark_eV": -3.8}, "O 2p": {"electrons_per_atom": 4.5, "centre_eV": -4.44, "lower_mark_eV": -8.3, "upper_mark_eV": -0.5}, "N 2p": {"electrons_per_atom": 3.8, "centre_eV": -4.83, "lower_mark_eV": -9.2, "upper_mark_eV": -0.3}}, "shares_within_0.3_eV_of_the_valence_band_top_percent": {"N 2p": 60, "O 2p": 30, "C 2p": 7, "H 1s": 2, "the rest": 2}, "shares_within_0.3_eV_of_the_conduction_band_bottom_percent": {"C 2p": 39, "N 2p": 33, "H 1s": 14, "O 2p": 3, "the rest": 11}, "shares_of_the_highest_filled_state_percent": {"N 2p": 60, "O 2p": 31, "C 2p": 6, "H 1s": 2, "the rest": 2}, "shares_of_the_lowest_empty_state_percent": {"C 2p": 35, "N 2p": 31, "H 1s": 19, "O 2p": 3, "the rest": 12}}, "ground_state": {"method": "r²SCAN+rVV10", "program": "our DFT code", "energy_above_hull_meV_per_atom": 244, "magnetic_order": "none"}, "notes_on_the_results": {"notes": ["The remaining notes are on the crystal's structure and ground state.", "Its volume ends 6% smaller than in the measured structure from which it began. The calculation leaves out thermal and zero-point expansion.", "Another structure of this formula, in space group P2_1/c, made of separate C₂H₆ON₂ molecules whose atoms are bonded differently, lies 181 meV per atom below the crystal."]}, "run_times": {"this_property": ["Our DFT code, r²SCAN+rVV10 single point with density of states (44 atoms, 60 k-points, 462-point k-mesh for the density of states): 33 s on 16 vCPUs (AMD EPYC)."]}}